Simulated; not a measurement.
{"fragment": "Cl", "formula": "Cl", "covered_by": "(Cp)*, 6 in the cell, or 3.6 a nm²", "abbreviations": {"Cp": "cyclopentadienyl, C5H5"}, "face": "tetragonal MoSi₂(112)", "about": "Part of a network of reactions for the thermal atomic layer deposition of MoSi2 on itself. The slab was cut from the crystal at rev-vdW-DF2's lattice (a = 3.215, c = 7.867 Å), and is 8.3 Å thick, with its lowest 57% of atoms held and Si outermost. In rev-vdW-DF2 it had the lowest surface energy of 19 endings of 9 low-index faces that aren't polar, each in its smallest cell, at chemical potentials midway between those of the film's equilibria with its two neighbouring solids. In rev-vdW-DF2's tests of this slab with Cl, CO and an adatom, a finer k-mesh than the energies' moved an energy of adsorption by up to 0.02 eV (1.8%), a wider cell (where the site was the same) by 0.03 eV (2.3%), and more held layers by 0.09 eV (7.4%), where the percentages are of those energies' mean size. Its outer atoms shift off their symmetric places, in patterns that lie within 0.02 eV a cell of one another. The film is taken to be this form of the crystal, though it may grow in another, or be amorphous.", "method": "Plane-wave PAW DFT in our DFT code. rev-vdW-DF2 made the structures and vibrations, from starts that learned potentials proposed, and r²SCAN+rVV10, optB88-vdW and RPBE are single points on those structures. optB88-vdW is close kin to rev-vdW-DF2, so their agreement shows little. RPBE has no dispersion, so it binds large fragments too weakly, to the slab and to each other. A star marks what is adsorbed. Energies are electronic, with no zero-point energy unless they say so. PET-MAD ran with D3 dispersion. The slab is Mo32Si80, with its lowest 64 atoms held, in a cell of 1.65 nm² by 25 Å, with a dipole correction. Its k-mesh is 2×2 shifted for structures and 2×2 shifted for energies, which are extrapolated from a Gaussian smearing of 0.2 eV. Each energy had a search for lower electronic states. rev-vdW-DF2's also tested for a magnet, and the other methods have spin only where it found one. In a bond or a structure the slab's atoms are marked (s) and the layer's (l), and z is from the slab's highest atom under the layer alone. Atoms count as bonded within 1.22 times the sum of their covalent radii plus 0.1 Å, and hollows of different stacking aren't told apart. Wavenumbers are with the slab held still, so by the reduced mass the stretch of a bond to one of its atoms is too low, by up to about half where that atom is much the lighter. The layer is held still too, so the stretch of a heavy atom's bond to one of its light atoms can be several times too low. The layer's copies are spectators, and whatever the equation names is added to them. Every structure has that same count, which stay whole on the slab but are arranged anew, and its energy is taken against the layer alone, as its own search arranged it, which needn't be the lowest way. What is added can squeeze the spectators into the rest of a small cell, which can cost more than on a wide face at this coverage. Only a metal atom that is added, bare or in a complex, may bond to spectators, and not if one of its ligands is their like. Any other bond to one counts as another species, and so as another step. Whether such a layer would form, or last at a process's temperature, isn't tested here.", "the_layer_alone_in_rev-vdW-DF2": {"copies_by_their_bonds": {"C to 1 Si": 6}}, "known_errors": ["Against 9 binding energies of H, O and small molecules on Ru, Rh and Ir, derived from measurements, the mean absolute error was 0.33 eV (29% of the mean size) in rev-vdW-DF2, 0.49 (43%) in r²SCAN+rVV10, 0.33 (29%) in optB88-vdW and 0.29 (25%) in RPBE. In rev-vdW-DF2, all of them were too strong. RPBE's error is mostly that of NH₃ and two alkanes, which it binds too weakly or not at all. In rev-vdW-DF2, 7 differences between them of over 0.2 eV (0.61 on average) were 25% off, and 100% had the right sign. So rev-vdW-DF2 missed our pass mark (0.2 eV and 25%, with differences under 50% off and 85% right in sign). Trends between faces are barely tested. No measured case had a halogen, a precursor or a large ligand, or was on Mo or a compound.", "That check is of clean faces. Among spectators only two values were checked, water's binding among O on Ru and CO's barrier to burning among O on Rh (with 0.44 of a layer, against the measured 0.5), and the mean absolute error was 0.18 eV (20% of the mean size) in rev-vdW-DF2, 0.33 (37%) in r²SCAN+rVV10, 0.18 (21%) in optB88-vdW and 0.27 (30%) in RPBE. These are too few for a pass.", "A lower arrangement may exist. A fragment that is no step's reactant has seldom had such a start.", "Of 161 random states and tops on covered faces, a search twice as long from another seed found one lower by over 0.1 eV for 29 (18%), by 1.12 eV at most, and only a higher one for 25. It found one for 1 of the 2 that had none.", "In 14 random cases with no spin in the narrower cells, VASP's r²SCAN+rVV10 gave the saddles' heights over their two ends within 0.008 eV of this program's on average (1.0% of their mean size), and 0.04 eV at worst."], "search": "The learned potential PET-MAD relaxed 72 starts, and then 32 changes to the lowest. Some were set aside, as it bonded to a spectator (12 starts); a spectator rose out of contact with the slab (1 start). Another learned potential relaxed the lowest again. DFT relaxed 4 of the proposed structures.", "reaction": "Cl(g) → Cl*", "its_energy_eV": {"covered": {"rev-vdW-DF2": -3.42, "r²SCAN+rVV10": -3.48, "optB88-vdW": -3.45, "RPBE": -2.78, "range": "0.70 eV, 21% of their mean size (0.06 eV without RPBE)", "signs": "agree"}, "clean": {"rev-vdW-DF2": -3.78, "r²SCAN+rVV10": -3.88, "optB88-vdW": -3.77, "RPBE": -3.45}}, "rise_from_the_clean_face_eV": {"rev-vdW-DF2": 0.35, "r²SCAN+rVV10": 0.4, "optB88-vdW": 0.32, "RPBE": 0.68, "range": "0.36 eV, 82% of their mean size (0.08 eV without RPBE)", "signs": "agree"}, "in_rev-vdW-DF2": {"bonded": "Cl to 1 Si", "bonded_on_the_clean_face": "Cl to 1 Si", "bonds_to_the_slab_Å": {"Cl1–Si(s)": [2.14]}, "bader_charge_e": -0.73, "work_function_eV": {"the_layer_alone": 4.54, "with_it": 4.67}, "to_the_nearest_spectators_Å": ["Cl1–H(l) 2.63", "Cl1–H(l) 2.83", "Cl1–H(l) 2.88"], "structure_Å": "Cl1 0.00 0.00 2.07; Si(s) -0.32 0.11 -0.05; H(l) -0.39 2.43 3.01; H(l) 1.27 -2.52 1.79; H(l) 2.57 1.28 2.24"}, "notes": ["Some of the clean face's values are from a cell of another width."], "run_times": ["a search for a fragment's layers with the learned potential PET-MAD (212 atoms): 7,600 s on 16 vCPUs (AMD EPYC).", "anneals by molecular dynamics, and relaxations with a learned potential, and not DFT (172 atoms): 122 s on one shared H100.", "relaxations with a learned potential, and not DFT, 2 runs (172 to 173 atoms): 3 to 5 s each on one shared H100.", "rev-vdW-DF2 relaxation of a slab in our DFT code, 9 runs (172 to 173 atoms): 327 to 617 s each on 16 vCPUs (AMD EPYC, Intel Xeon).", "rev-vdW-DF2 single point on a slab in our DFT code, with a search for lower electronic states, 4 runs (172 to 173 atoms): 36 to 431 s each on 16 vCPUs (AMD EPYC, Intel Xeon).", "a search for a fragment's poses with the learned potential PET-MAD (113 atoms): 149 s on 16 vCPUs (Intel Xeon).", "a search for a fragment's poses among spectators with the learned potential PET-MAD (173 atoms): 836 s on 16 vCPUs (AMD EPYC).", "r²SCAN+rVV10 single point on a slab in our DFT code, with a search for lower electronic states, 2 runs (172 to 173 atoms): 169 to 194 s each on 16 vCPUs (Intel Xeon).", "optB88-vdW single point on a slab in our DFT code, with a search for lower electronic states, 2 runs (172 to 173 atoms): 70 to 87 s each on 16 vCPUs (Intel Xeon).", "RPBE single point on a slab in our DFT code, with a search for lower electronic states, 2 runs (172 to 173 atoms): 39 to 44 s each on 16 vCPUs (AMD EPYC, Intel Xeon).", "rev-vdW-DF2 force constants of an adsorbate by finite differences in our DFT code (173 atoms): 136 s on 16 vCPUs (AMD EPYC)."]}